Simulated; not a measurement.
{"material": "amorphous SiO₂/largely crystalline HfO₂ with an oxide layer of Cs, at 3.6×10¹⁴ cations/cm²", "family": "thinner and thicker dipole layers between amorphous silica and largely crystalline hafnia", "design": {"dopant": "Cs", "codopant": null, "share": 50, "cations": 4}, "added_cations_1e14_per_cm2": {"Cs": 3.63}, "method": "Learned potentials made this structure. NEP89 quenched the two films, and PET-MAD relaxed them, and then, with every mass set to 25 u, melted the middle of the stack at 5000 K, held it at 3200 K for 4.5 ps, cooled it to 1400 K in 9 ps and then to 100 K, and relaxed it. r²SCAN at 500 eV (PAW, Γ point, dipole correction) then relaxed it for up to 12 steps, towards 0.12 eV/Å. Atoms tagged 0 stayed where the potentials put them, and those tagged 2 moved as one body. The undoped stacks' and crystalline oxides' values were calculated beforehand in the DFT code, with the same PAW files. A threshold shift is the vacuum step of a blank, which is the same stack with a layer of HfO₂, less this stack's. The blank's layer has as many cations as this one. What HSE06 adds to the blank is taken from a blank with eight. No cell was tested for whether bonds still join the silica to the hafnia.", "check_against_measurements": "At this dose the method failed its check. With La, Al and Y, mean shifts from the blank were 0.165 V off, where predicting no shift gives 0.166, though the three came out in the measured order. From the stack with no layer, which wasn't the check's zero, they were 0.05 V off. The measured values were interpolated or scaled from other doses, and the other elements and quantities are unchecked at this one. No measured shift was compared for Cs.", "limits": "There is no silicon channel, gate metal or fixed charge, and the layer was put at the interface by hand. The potentials have no explicit long-range electrostatics. PET-MAD's energies favour large dipoles more than r²SCAN's do, so it probably exaggerates differences between layers. The slab's free faces can set its gap. The melt's height is fixed by an assumed volume for each oxide, which the added thickness mostly repeats.", "note": "This is one small glass. Its step scatters from glass to glass by 0.6 to 1.2 V, depending on the layer, so only the mean of many is a prediction. A state's shares are as the DFT code divides it among the atoms, and another division would give other shares.", "zero_of_the_shifts": "The blank only adds HfO₂ to HfO₂, which should shift nothing, yet its vacuum step lies 0.21 ± 0.05 V from that of the stack with no layer, for an unknown cause. So the zero of these shifts is unsure by about that much, and those from the blank were mostly more negative than the measured ones.", "threshold_shift_of_all_cells_V": {"mean": -1.535, "standard_error": 0.116, "cells": 126, "mean_from_the_stack_with_no_layer": -1.317}, "r2SCAN": {"vacuum_step_hafnia_less_silica_eV": 0.549, "slab_gap_eV": 3.249, "highest_filled_state_shares": {"O": 0.95, "Si": 0.0, "Hf": 0.05, "Cs": 0.0}, "lowest_empty_state_shares": {"O": 0.68, "Si": 0.29, "Hf": 0.01, "Cs": 0.02}, "threshold_shift_V": -2.435, "largest_force_left_eV_per_angstrom": 0.469, "dopants": {"Cs": {"effective_coordination_number": 5.7, "oxygen_bond_angstrom": 3.057, "share_of_its_oxygens_on_Si": 0.5, "share_of_its_oxygens_on_Hf": 0.7}}, "Si_O_Si_bridges": 45, "oxygens_on_one_Si": 6, "O_O_bonds": 0}, "structure_from_the_learned_potentials": {"cell_angstrom": [10.5, 10.5, 29.0], "elements": "O O Si O Si Si Si O O O O Si O O O O O O O Si O Si O Si O Si Si O O Si O Si O O O O O Si O O Si O Si Si O O Si O O O O Si Si O O O Si O Si O O O O O O O O Si O Si Si O Hf O O Hf O Hf O O Hf O Hf O O O O O Hf Hf O O Hf O O O O Hf O O Hf O O O O O O O Hf Hf O O O O Hf O Hf O Hf Hf O O Hf Hf Hf O O Hf O O Hf O Hf O O O O Hf O Hf O O O O O Cs O Cs Cs Cs", "tags": "011100011011011010010101011011011011110001000101111110110001100010011101221111111222212112211211212112111122122121222221122211212222211122112121111111", "positions_angstrom": [[1.367, 3.552, 9.11], [0.272, 4.882, 11.121], [6.659, 5.151, 9.637], [3.774, 3.875, 13.489], [2.68, 0.043, 7.314], [1.785, 3.06, 7.613], [7.221, 2.867, 5.998], [6.126, 10.415, 11.29], [8.76, 8.781, 10.804], [1.906, 1.447, 7.546], [8.419, 0.49, 11.773], [4.093, 6.397, 10.982], [5.672, 4.278, 8.702], [10.446, 2.942, 15.569], [4.149, 6.35, 12.586], [3.459, 10.0, 8.66], [2.053, 1.965, 13.854], [0.466, 3.497, 6.688], [2.461, 7.602, 8.64], [0.529, 2.517, 14.137], [6.526, 1.433, 5.597], [0.054, 7.68, 13.262], [8.234, 2.994, 7.35], [7.602, 10.002, 10.681], [9.153, 5.465, 6.621], [4.544, 5.291, 13.747], [9.683, 0.092, 12.735], [6.089, 9.77, 6.831], [5.781, 0.143, 13.954], [5.747, 0.934, 12.6], [8.081, 5.749, 8.939], [10.398, 9.004, 10.839], [0.365, 10.354, 11.653], [5.876, 3.805, 6.211], [9.352, 1.704, 17.775], [0.58, 7.818, 11.703], [5.576, 6.159, 10.362], [1.694, 4.277, 10.524], [10.291, 7.312, 7.934], [7.688, 7.738, 7.409], [4.943, 3.433, 7.522], [9.661, 9.102, 13.538], [8.811, 6.591, 7.741], [9.366, 3.856, 6.468], [3.839, 0.305, 6.167], [3.771, 7.997, 10.736], [5.399, 0.698, 6.563], [2.264, 3.077, 11.454], [8.61, 4.039, 12.834], [6.139, 4.867, 13.446], [2.902, 5.402, 10.461], [9.998, 4.839, 12.577], [7.045, 3.879, 12.455], [5.242, 8.067, 8.621], [7.085, 4.226, 10.881], [0.553, 3.966, 13.425], [3.756, 8.474, 9.192], [8.5, 3.417, 5.079], [6.584, 8.789, 7.998], [4.181, 1.494, 12.306], [9.649, 6.318, 13.189], [1.533, 9.385, 7.018], [3.312, 3.668, 7.311], [7.314, 9.8, 9.047], [6.559, 2.364, 12.656], [0.505, 9.265, 9.411], [5.182, 1.82, 7.754], [0.163, 2.261, 17.017], [10.012, 1.338, 13.67], [3.096, 2.611, 12.744], [1.046, 8.33, 8.197], [1.259, 7.42, 14.266], [8.459, 9.585, 22.387], [4.961, 0.52, 23.914], [6.334, 6.646, 18.0], [2.294, 7.048, 16.03], [8.444, 9.296, 20.304], [4.984, 5.305, 18.612], [8.479, 1.45, 20.171], [5.013, 9.257, 20.345], [10.085, 2.716, 19.851], [10.207, 5.453, 22.105], [1.455, 4.334, 22.391], [3.209, 0.197, 22.102], [3.208, 5.444, 22.096], [4.936, 6.744, 20.087], [10.209, 0.202, 22.094], [3.268, 6.469, 17.967], [1.654, 5.158, 18.51], [6.709, 6.92, 23.487], [1.457, 0.519, 23.915], [10.151, 9.548, 18.342], [5.063, 0.064, 18.859], [1.454, 2.961, 23.865], [0.96, 5.883, 16.764], [0.361, 3.563, 18.016], [4.954, 2.962, 23.869], [10.19, 8.109, 19.803], [3.207, 2.918, 21.909], [6.655, 1.261, 18.298], [6.69, 2.812, 19.749], [8.456, 5.773, 23.921], [1.276, 1.469, 19.624], [1.332, 6.794, 19.664], [1.615, 9.29, 20.139], [1.402, 4.025, 20.281], [10.208, 8.176, 21.908], [6.708, 8.174, 21.904], [6.812, 7.744, 19.63], [10.209, 6.923, 23.493], [4.958, 5.771, 23.91], [1.824, 8.804, 16.635], [10.209, 2.926, 21.907], [8.468, 3.982, 20.184], [3.209, 6.918, 23.484], [3.208, 8.17, 21.9], [10.21, 1.669, 23.489], [6.71, 0.201, 22.097], [6.709, 1.667, 23.492], [3.086, 2.492, 19.785], [6.295, 3.884, 18.097], [8.46, 0.519, 23.915], [1.458, 9.584, 22.386], [3.209, 1.667, 23.493], [1.766, 10.237, 18.148], [5.031, 4.111, 20.298], [8.458, 8.214, 23.86], [3.253, 7.869, 19.784], [4.958, 8.212, 23.858], [8.46, 2.961, 23.863], [4.958, 4.33, 22.39], [6.709, 5.449, 22.099], [8.459, 4.336, 22.392], [3.599, 9.156, 18.311], [4.935, 1.573, 20.191], [8.681, 6.936, 19.38], [1.46, 8.213, 23.859], [4.96, 9.584, 22.386], [3.261, 3.928, 18.339], [8.366, 0.116, 18.716], [1.46, 5.772, 23.916], [3.417, 1.107, 18.244], [6.703, 2.922, 21.912], [6.771, 9.298, 18.297], [4.086, 6.004, 15.114], [4.911, 2.361, 15.945], [1.236, 1.124, 16.766], [8.517, 5.163, 16.761], [6.766, 8.363, 15.46], [3.098, 9.462, 13.351]]}, "structure_after_r2SCAN": {"cell_angstrom": [10.5, 10.5, 29.0], "elements": "O O Si O Si Si Si O O O O Si O O O O O O O Si O Si O Si O Si Si O O Si O Si O O O O O Si O O Si O Si Si O O Si O O O O Si Si O O O Si O Si O O O O O O O O Si O Si Si O Hf O O Hf O Hf O O Hf O Hf O O O O O Hf Hf O O Hf O O O O Hf O O Hf O O O O O O O Hf Hf O O O O Hf O Hf O Hf Hf O O Hf Hf Hf O O Hf O O Hf O Hf O O O O Hf O Hf O O O O O Cs O Cs Cs Cs", "tags": "011100011011011010010101011011011011110001000101111110110001100010011101221111111222212112211211212112111122122121222221122211212222211122112121111111", "positions_angstrom": [[1.367, 3.552, 9.11], [0.509, 4.718, 11.287], [6.698, 5.11, 9.633], [3.949, 3.591, 13.507], [2.68, 0.043, 7.314], [1.785, 3.06, 7.613], [7.221, 2.867, 5.998], [6.207, 10.174, 11.288], [8.839, 8.617, 10.743], [1.906, 1.447, 7.546], [8.481, 0.244, 11.862], [4.161, 6.348, 10.957], [5.672, 4.278, 8.702], [11.131, 2.329, 15.732], [4.189, 6.089, 12.54], [3.459, 10.0, 8.66], [2.131, 1.71, 13.569], [0.466, 3.497, 6.688], [2.461, 7.602, 8.64], [0.709, 2.233, 14.164], [6.526, 1.433, 5.597], [0.264, 7.486, 13.315], [8.234, 2.994, 7.35], [7.686, 9.835, 10.692], [9.153, 5.465, 6.621], [4.727, 5.018, 13.634], [9.764, -0.11, 12.821], [6.089, 9.77, 6.831], [5.986, -0.027, 13.947], [5.886, 0.715, 12.574], [8.081, 5.749, 8.939], [10.482, 8.873, 10.864], [0.423, 10.205, 11.707], [5.876, 3.805, 6.211], [10.375, 1.008, 17.936], [0.674, 7.671, 11.713], [5.675, 6.142, 10.38], [1.86, 4.204, 10.516], [10.291, 7.312, 7.934], [7.688, 7.738, 7.409], [4.943, 3.433, 7.522], [9.856, 8.899, 13.615], [8.811, 6.591, 7.741], [9.366, 3.856, 6.468], [3.839, 0.305, 6.167], [3.811, 7.94, 10.728], [5.399, 0.698, 6.563], [2.572, 2.998, 11.323], [8.75, 3.857, 12.687], [6.3, 4.666, 13.293], [3.001, 5.368, 10.332], [10.149, 4.654, 12.678], [7.19, 3.669, 12.325], [5.242, 8.067, 8.621], [7.156, 4.079, 10.768], [0.549, 3.761, 13.678], [3.756, 8.474, 9.192], [8.5, 3.417, 5.079], [6.584, 8.789, 7.998], [4.329, 1.242, 12.246], [9.822, 6.138, 13.274], [1.533, 9.385, 7.018], [3.312, 3.668, 7.311], [7.314, 9.8, 9.047], [6.695, 2.161, 12.515], [0.505, 9.265, 9.411], [5.182, 1.82, 7.754], [1.108, 1.632, 17.112], [10.054, 1.164, 13.743], [3.283, 2.397, 12.633], [1.046, 8.33, 8.197], [1.466, 7.173, 14.335], [9.451, 8.838, 22.494], [5.953, -0.226, 24.021], [7.193, 6.03, 18.083], [2.736, 6.556, 15.963], [9.41, 8.588, 20.406], [5.896, 4.645, 18.749], [9.476, 0.746, 20.287], [6.01, 8.536, 20.418], [11.071, 2.026, 19.952], [11.198, 4.706, 22.212], [2.446, 3.587, 22.498], [4.201, -0.55, 22.209], [4.199, 4.698, 22.203], [5.882, 6.03, 20.227], [11.201, -0.545, 22.201], [4.155, 5.834, 18.082], [2.598, 4.532, 18.621], [7.701, 6.174, 23.594], [2.449, -0.228, 24.022], [11.15, 8.877, 18.474], [6.051, -0.588, 18.976], [2.446, 2.214, 23.972], [1.659, 5.389, 17.008], [1.35, 2.919, 18.098], [5.946, 2.216, 23.976], [11.145, 7.404, 19.916], [4.198, 2.172, 22.016], [7.652, 0.606, 18.397], [7.687, 2.126, 19.85], [9.448, 5.026, 24.028], [2.289, 0.798, 19.705], [2.284, 6.11, 19.838], [2.594, 8.604, 20.241], [2.41, 3.34, 20.367], [11.199, 7.429, 22.015], [7.7, 7.427, 22.011], [7.753, 7.074, 19.739], [11.2, 6.176, 23.6], [5.95, 5.024, 24.017], [2.732, 8.28, 16.705], [11.201, 2.179, 22.014], [9.466, 3.278, 20.276], [4.201, 6.171, 23.591], [4.2, 7.424, 22.007], [11.201, 0.922, 23.596], [7.702, -0.545, 22.204], [7.701, 0.92, 23.599], [4.122, 1.869, 19.888], [7.258, 3.257, 18.237], [9.451, -0.227, 24.022], [2.45, 8.838, 22.493], [4.2, 0.921, 23.6], [2.737, 9.674, 18.327], [5.943, 3.364, 20.394], [9.449, 7.468, 23.968], [4.207, 7.195, 19.867], [5.949, 7.466, 23.965], [9.452, 2.214, 23.97], [5.949, 3.583, 22.497], [7.701, 4.702, 22.206], [9.45, 3.59, 22.5], [4.526, 8.545, 18.418], [5.94, 0.859, 20.313], [9.626, 6.254, 19.458], [2.452, 7.466, 23.966], [5.951, 8.837, 22.493], [4.218, 3.292, 18.408], [9.354, -0.577, 18.832], [2.452, 5.025, 24.023], [4.431, 0.503, 18.328], [7.695, 2.176, 22.019], [7.748, 8.633, 18.395], [4.432, 5.713, 15.05], [5.707, 1.992, 16.05], [2.222, 0.545, 16.804], [9.371, 4.651, 16.902], [6.828, 7.757, 15.704], [3.204, 9.552, 14.056]]}, "run_times": ["melt and quench of 2 cells with the learned potential PET-MAD, 64 runs (150 atoms): 2,106 to 4,467 s each on 4 vCPUs (AMD EPYC, Intel Xeon).", "r²SCAN relaxation, 127 runs (150 atoms): 109 to 1,030 s each on 16 vCPUs (AMD EPYC, Intel Xeon).", "HSE06 single point, 4 runs (150 atoms): 405 to 669 s each on 16 vCPUs (AMD EPYC, Intel Xeon)."]}